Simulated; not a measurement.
{"material": "amorphous B₂Si₂O₇ on monolayer MoTe₂", "family": "amorphous insulators on monolayer channels", "design": {"channel": "MoTe2", "host": "Si", "guest": "B", "share": 0.5, "nitrogen": 0}, "what": "one periodic stack of amorphous B₂Si₂O₇ and monolayer MoTe₂, with two interfaces", "formula": "Mo12B30H8O109Si30Te24", "method": "A stack is periodic, with one perfect trigonal prismatic sheet of 12 formula units between the two faces of a film of the insulator. The film was melted and quenched alone by the learned potential PET-MAD, with every mass set to 25 u, and four hydrogens on each face, which extra anions balance (two H₂O in an oxide). Restraints kept it within 21 Å, the anions apart, and each hydrogen on an anion near its face. That potential, with D3's dispersion, laid the sheet on the film and set the stack's height. Then r²SCAN+rVV10 relaxed its atoms for up to about eight steps at Γ, and r²SCAN at one other k-point lined up the sheet and the film's middle by the potentials at their atoms. The insulator's edges are medians over 6 cells of the glass alone, which PET-MAD quenched and r²SCAN relaxed. They are from PBE0 with 1/ε∞ of exact exchange, in one snapshot of PET-MAD's zero-point and 300 K vibrations. The sheet is cut from the 2H crystal, as r²SCAN+rVV10 relaxes that. Its edges are the free sheet's in HSE06, each moved as spin–orbit coupling moves r²SCAN's. The code is our DFT code, but for the crystal, the spin–orbit shifts and the glass's ε∞, which are VASP's.", "check_against_measurements": {"summary": "This method failed its check, against 20 barriers for holes by photoemission on MoS₂ and WS₂ of one or more layers. A change of insulator was 1.31 eV off (root mean square), where 0.5 was allowed and predicting no change gives 1.28. The values were 1.0 eV off, and the worst, one each of TiO₂ and ZnO, 2.5 eV. Three changes of channel on silica were 0.95 eV off, against 0.57. Six conduction edges by internal photoemission were from 0.4 eV too low to 1.4 eV too high. These figures are from before hydrogen was tethered to the anions in the melt. The channel's gap, which the barrier for electrons subtracts, is unchecked, as are the density, the permittivity and the bonds.", "properties": {}}, "caveats": ["The barriers rest on the dipoles of the film's faces, which the potential and the assumed amount of hydrogen set, and the standard errors leave that out. The potential feels no long-range field, and nothing keeps a film unpolarised. So a stack's barriers are for the film's middle, between faces whose own can differ by 2 eV. An insulator that is grown on a sheet may meet it quite differently, and its screening of the sheet's gap isn't included.", "A stack has a gap if r²SCAN gives it over 0.3 eV at its one k-point. The others are averaged in, and the mean is unsound if they are the majority.", "By our own rule, a cell is partly crystallised if its cations' strongest Bragg peak is over half a perfect crystal's. Glassy ones have 0.15 to 0.4 of it, and some lie between.", "The hybrid's gaps of these glasses can miss those of real films by about 2 eV either way. Silica's is 9.9 eV against a measured 8.9 (Afanas'ev and Stesmans, 2000).", "The quick quench leaves defects in some films, such as molecules of water, or silicon with under four anions."], "against_photoemission": "This very pair wasn't compared. In the check's SiO₂ on multilayer MoTe₂, the insulator's conduction edge over the channel's valence edge is 0.28 eV below one group's measured value. This design may miss by another amount.", "this_stack": {"electron_barrier_ev": 1.741, "hole_barrier_ev": 7.311, "r2scan_gap_at_one_k_point_ev": 1.529}, "mean_of_all_stacks": {"electron_barrier_ev": 2.542, "hole_barrier_ev": 6.511, "percent_with_a_gap": 100.0}, "partly_crystallised": false, "strongest_bragg_peak_of_the_cations": 0.149, "closest_pair_across_without_hydrogen": {"atoms": "Te–B", "angstrom": 3.14}, "hydrogens_on_no_anion": 0, "oxygens_with_two_or_more_hydrogens": 1, "silicons_with_under_four_anions": 0, "quench_ps": 13.8, "structure_from_learned_potential": {"lattice_angstrom": [[12.271, 0.0, 0.0], [-6.135, 10.627, 0.0], [0.0, 0.0, 28.303]], "sites_fractional": [["Mo", 0.1582, 0.6624, 0.0624], ["Te", 0.8268, 0.3287, 0.9987], ["Te", 0.8226, 0.328, 0.1266], ["Mo", 0.3245, 0.995, 0.061], ["Te", 0.9915, 0.6605, 0.9981], ["Te", 0.9919, 0.6627, 0.1255], ["Mo", 0.1565, 0.1617, 0.0606], ["Te", 0.8254, 0.8291, 0.9974], ["Te", 0.8255, 0.8281, 0.1248], ["Mo", 0.3256, 0.4958, 0.0618], ["Te", 0.9883, 0.1636, 0.9995], ["Te", 0.9917, 0.161, 0.1256], ["Mo", 0.4923, 0.8287, 0.0611], ["Te", 0.156, 0.4937, 0.0006], ["Te", 0.1606, 0.4969, 0.1263], ["Mo", 0.4921, 0.3279, 0.0609], ["Te", 0.157, 0.9951, 0.997], ["Te", 0.1579, 0.9954, 0.1242], ["Mo", 0.6589, 0.6621, 0.0613], ["Te", 0.3247, 0.3289, 0.9976], ["Te", 0.3254, 0.3278, 0.1232], ["Mo", 0.8248, 0.9951, 0.0616], ["Te", 0.4919, 0.6614, 0.9977], ["Te", 0.4927, 0.6625, 0.1249], ["Mo", 0.6592, 0.1619, 0.0616], ["Te", 0.3239, 0.8272, 0.9981], ["Te", 0.3266, 0.8295, 0.1247], ["Mo", 0.8257, 0.4951, 0.0622], ["Te", 0.4927, 0.1611, 0.9976], ["Te", 0.4913, 0.1614, 0.1245], ["Mo", 0.9915, 0.8283, 0.0611], ["Te", 0.6597, 0.4949, 0.9983], ["Te", 0.6577, 0.4948, 0.1248], ["Mo", 0.9906, 0.3296, 0.0641], ["Te", 0.6592, 0.9957, 0.9975], ["Te", 0.6583, 0.9949, 0.1249], ["O", 0.5258, 0.0147, 0.5726], ["O", 0.2777, 0.1697, 0.5087], ["B", 0.5583, 0.0584, 0.7889], ["O", 0.1834, 0.5342, 0.5352], ["O", 0.3701, 0.0577, 0.2962], ["O", 0.4918, 0.9403, 0.7694], ["O", 0.0594, 0.4984, 0.8106], ["O", 0.1754, 0.1834, 0.862], ["Si", 0.2445, 0.4823, 0.3557], ["B", 0.4943, 0.7593, 0.5622], ["B", 0.1866, 0.4169, 0.8855], ["Si", 0.6813, 0.7608, 0.4645], ["Si", 0.2872, 0.0507, 0.4901], ["O", 0.2702, 0.4159, 0.3107], ["Si", 0.7564, 0.6362, 0.6266], ["O", 0.2295, 0.0976, 0.6522], ["O", 0.8936, 0.1992, 0.4144], ["O", 0.4426, 0.3959, 0.5379], ["O", 0.3151, 0.1848, 0.2305], ["O", 0.5038, 0.6507, 0.5682], ["O", 0.1884, 0.639, 0.2516], ["O", 0.3629, 0.5735, 0.4755], ["O", 0.2821, 0.3608, 0.2331], ["O", 0.996, 0.0848, 0.9132], ["Si", 0.9533, 0.4076, 0.6887], ["O", 0.0616, 0.8871, 0.7359], ["O", 0.8778, 0.9129, 0.3602], ["O", 0.9366, 0.514, 0.6603], ["B", 0.8759, 0.2328, 0.4578], ["O", 0.3479, 0.5106, 0.3955], ["O", 0.1243, 0.9808, 0.2655], ["O", 0.3719, 0.8376, 0.2933], ["O", 0.78, 0.0547, 0.7031], ["O", 0.8704, 0.275, 0.6618], ["O", 0.2632, 0.6164, 0.3372], ["B", 0.2142, 0.7295, 0.6218], ["O", 0.3361, 0.3727, 0.4557], ["O", 0.6051, 0.8372, 0.4626], ["B", 0.0548, 0.0394, 0.2594], ["Si", 0.5547, 0.1929, 0.7125], ["Si", 0.8856, 0.0147, 0.3228], ["O", 0.6923, 0.5675, 0.6742], ["O", 0.1101, 0.1587, 0.2408], ["O", 0.4795, 0.4375, 0.7206], ["O", 0.6324, 0.3446, 0.7064], ["B", 0.1282, 0.8721, 0.428], ["O", 0.7672, 0.3051, 0.5555], ["O", 0.8079, 0.1219, 0.8885], ["O", 0.6403, 0.5696, 0.5831], ["O", 0.2083, 0.83, 0.4148], ["O", 0.9846, 0.1584, 0.3393], ["O", 0.6559, 0.1246, 0.3421], ["B", 0.3524, 0.6365, 0.7863], ["O", 0.1955, 0.3229, 0.5313], ["Si", 0.0312, 0.9999, 0.7445], ["B", 0.5294, 0.852, 0.767], ["O", 0.8261, 0.8421, 0.4474], ["O", 0.6352, 0.4593, 0.4055], ["O", 0.6858, 0.7165, 0.5192], ["Si", 0.5547, 0.9174, 0.4323], ["Si", 0.3798, 0.4091, 0.6786], ["O", 0.2796, 0.4375, 0.8541], ["O", 0.2964, 0.6695, 0.821], ["O", 0.8978, 0.394, 0.7415], ["Si", 0.9704, 0.2677, 0.3664], ["O", 0.5875, 0.8622, 0.5838], ["Si", 0.3084, 0.6872, 0.2866], ["O", 0.5771, 0.2264, 0.5109], ["O", 0.3959, 0.0922, 0.6151], ["O", 0.1623, 0.5142, 0.8926], ["O", 0.6282, 0.0782, 0.8287], ["Si", 0.8825, 0.8184, 0.3986], ["B", 0.6087, 0.6523, 0.5545], ["O", 0.0238, 0.8208, 0.8597], ["O", 0.2541, 0.6517, 0.6391], ["O", 0.6239, 0.1366, 0.681], ["O", 0.6079, 0.3435, 0.5813], ["O", 0.3991, 0.7527, 0.5359], ["O", 0.3176, 0.5138, 0.776], ["O", 0.7511, 0.0084, 0.3141], ["Si", 0.2213, 0.5125, 0.6558], ["B", 0.2736, 0.4147, 0.8064], ["O", 0.8903, 0.3143, 0.336], ["O", 0.094, 0.7629, 0.7929], ["B", 0.6764, 0.0254, 0.3467], ["Si", 0.6229, 0.4681, 0.7175], ["O", 0.3033, 0.8479, 0.6091], ["O", 0.856, 0.5199, 0.8077], ["O", 0.4083, 0.656, 0.2604], ["O", 0.3507, 0.5235, 0.6751], ["Si", 0.3106, 0.3132, 0.5085], ["O", 0.6528, 0.8847, 0.7681], ["Si", 0.2735, 0.0476, 0.2535], ["O", 0.3142, 0.9791, 0.5326], ["B", 0.609, 0.9827, 0.5903], ["Si", 0.3813, 0.9798, 0.5817], ["Si", 0.1378, 0.3976, 0.5586], ["Si", 0.5498, 0.1593, 0.4593], ["Si", 0.912, 0.4258, 0.7974], ["O", 0.4052, 0.838, 0.4235], ["O", 0.704, 0.3636, 0.3475], ["O", 0.7392, 0.2785, 0.2659], ["O", 0.7808, 0.7792, 0.6252], ["O", 0.6916, 0.5274, 0.767], ["O", 0.1847, 0.4164, 0.6121], ["B", 0.3456, 0.1111, 0.6547], ["B", 0.9712, 0.6112, 0.63], ["O", 0.0678, 0.09, 0.699], ["Si", 0.8691, 0.2856, 0.5265], ["Si", 0.7498, 0.1342, 0.6652], ["O", 0.2242, 0.296, 0.7887], ["O", 0.2475, 0.2839, 0.6857], ["B", 0.8172, 0.5792, 0.7764], ["O", 0.7158, 0.065, 0.614], ["O", 0.7646, 0.5992, 0.8901], ["Si", 0.5233, 0.4089, 0.5837], ["O", 0.8274, 0.1534, 0.4969], ["B", 0.1699, 0.1851, 0.8143], ["O", 0.11, 0.0745, 0.7905], ["O", 0.5565, 0.1577, 0.7676], ["O", 0.1062, 0.3889, 0.377], ["O", 0.9437, 0.0003, 0.6006], ["O", 0.5491, 0.0297, 0.2449], ["B", 0.6809, 0.5857, 0.4067], ["O", 0.1307, 0.4222, 0.2529], ["O", 0.4109, 0.1443, 0.6963], ["B", 0.6502, 0.2889, 0.5483], ["B", 0.0809, 0.7608, 0.8412], ["O", 0.8821, 0.943, 0.7519], ["O", 0.1238, 0.6967, 0.8682], ["B", 0.0191, 0.7798, 0.7615], ["B", 0.0991, 0.5142, 0.2458], ["Si", 0.78, 0.1527, 0.8365], ["B", 0.3497, 0.4857, 0.4424], ["O", 0.1561, 0.9546, 0.4645], ["Si", 0.7894, 0.0001, 0.7541], ["Si", 0.1623, 0.597, 0.8477], ["O", 0.7893, 0.6707, 0.3841], ["O", 0.8354, 0.3034, 0.8297], ["B", 0.6571, 0.3651, 0.3911], ["O", 0.9865, 0.324, 0.5604], ["B", 0.2375, 0.2351, 0.2338], ["O", 0.4, 0.0969, 0.4515], ["O", 0.23, 0.6965, 0.4691], ["O", 0.1161, 0.3072, 0.9089], ["B", 0.8657, 0.8947, 0.6126], ["O", 0.1024, 0.4543, 0.6917], ["Si", 0.7451, 0.2696, 0.323], ["B", 0.1825, 0.1575, 0.6788], ["B", 0.0927, 0.1848, 0.8951], ["O", 0.4475, 0.39, 0.6313], ["O", 0.4459, 0.7274, 0.7602], ["B", 0.2282, 0.4045, 0.2653], ["O", 0.9092, 0.3539, 0.4732], ["Si", 0.4066, 0.9649, 0.2657], ["O", 0.9819, 0.486, 0.2331], ["O", 0.8413, 0.1104, 0.7939], ["O", 0.0214, 0.8371, 0.4024], ["O", 0.9332, 0.9856, 0.2735], ["O", 0.0899, 0.6949, 0.616], ["Si", 0.2942, 0.6383, 0.5029], ["O", 0.8778, 0.6312, 0.6109], ["O", 0.623, 0.9386, 0.3814], ["O", 0.31, 0.956, 0.2225], ["O", 0.6273, 0.2661, 0.4207], ["O", 0.6161, 0.63, 0.4338], ["B", 0.282, 0.7905, 0.4361], ["O", 0.5877, 0.0501, 0.4565], ["O", 0.8971, 0.6869, 0.7532], ["H", 0.4686, 0.647, 0.2791], ["H", 0.6689, 0.2063, 0.2511], ["H", 0.6037, 0.0, 0.2564], ["H", 0.9157, 0.3996, 0.2372], ["H", 0.7973, 0.5607, 0.8689], ["H", 0.0041, 0.8088, 0.8928], ["H", 0.8765, 0.1035, 0.8965], ["H", 0.6775, 0.5623, 0.8812]]}, "structure_after_r2scan": {"lattice_angstrom": [[12.271, 0.0, 0.0], [-6.135, 10.627, 0.0], [0.0, 0.0, 28.303]], "sites_fractional": [["Mo", 0.1063, 0.634, 0.062], ["Te", 0.7743, 0.2996, 0.9981], ["Te", 0.7714, 0.2987, 0.1258], ["Mo", 0.2742, 0.9661, 0.0613], ["Te", 0.9399, 0.6322, 0.9981], ["Te", 0.9396, 0.6329, 0.1257], ["Mo", 0.1038, 0.1311, 0.0613], ["Te", 0.7733, 0.7996, 0.9979], ["Te", 0.7725, 0.7983, 0.125], ["Mo", 0.2743, 0.4668, 0.0615], ["Te", 0.9378, 0.1337, 0.9986], ["Te", 0.9391, 0.1312, 0.1261], ["Mo", 0.4393, 0.7981, 0.0613], ["Te", 0.1039, 0.4647, 1.0], ["Te", 0.1078, 0.4671, 0.125], ["Mo", 0.441, 0.2981, 0.0608], ["Te", 0.1057, 0.9651, 0.9979], ["Te", 0.1068, 0.9659, 0.1248], ["Mo", 0.6056, 0.6323, 0.0614], ["Te", 0.2728, 0.2985, 0.998], ["Te", 0.273, 0.2977, 0.1231], ["Mo", 0.7735, 0.966, 0.0618], ["Te", 0.4394, 0.6324, 0.9974], ["Te", 0.4398, 0.6325, 0.1254], ["Mo", 0.6066, 0.1326, 0.0612], ["Te", 0.2727, 0.7985, 0.9977], ["Te", 0.2741, 0.7997, 0.1252], ["Mo", 0.7737, 0.4662, 0.0619], ["Te", 0.4405, 0.1316, 0.9972], ["Te", 0.4407, 0.1327, 0.1245], ["Mo", 0.9394, 0.7983, 0.0617], ["Te", 0.6078, 0.4664, 0.9979], ["Te", 0.6056, 0.4653, 0.1249], ["Mo", 0.9381, 0.2979, 0.063], ["Te", 0.607, 0.9657, 0.9976], ["Te", 0.606, 0.9653, 0.1245], ["O", 0.5355, 0.0153, 0.5737], ["O", 0.293, 0.1703, 0.5098], ["B", 0.5666, 0.0722, 0.7861], ["O", 0.1894, 0.5288, 0.5332], ["O", 0.4005, 0.085, 0.2999], ["O", 0.5055, 0.9539, 0.7657], ["O", 0.073, 0.5035, 0.8089], ["O", 0.1863, 0.1898, 0.8583], ["Si", 0.2491, 0.4889, 0.3592], ["B", 0.504, 0.7588, 0.5621], ["B", 0.1893, 0.4214, 0.8822], ["Si", 0.6912, 0.7618, 0.4642], ["Si", 0.3021, 0.0533, 0.4884], ["O", 0.2651, 0.4241, 0.3124], ["Si", 0.7691, 0.6399, 0.6262], ["O", 0.2385, 0.1119, 0.6459], ["O", 0.9007, 0.2014, 0.4172], ["O", 0.4526, 0.3982, 0.5385], ["O", 0.3424, 0.208, 0.2328], ["O", 0.5162, 0.6521, 0.5678], ["O", 0.1845, 0.6485, 0.262], ["O", 0.3755, 0.571, 0.4769], ["O", 0.3099, 0.3846, 0.2367], ["O", 0.9807, 0.0833, 0.8904], ["Si", 0.9626, 0.4093, 0.689], ["O", 0.059, 0.8918, 0.733], ["O", 0.8989, 0.9159, 0.3583], ["O", 0.9479, 0.5167, 0.6602], ["B", 0.8846, 0.2349, 0.4605], ["O", 0.3572, 0.5107, 0.3965], ["O", 0.1546, 0.017, 0.2746], ["O", 0.3657, 0.8486, 0.3042], ["O", 0.7827, 0.0596, 0.7044], ["O", 0.8787, 0.2779, 0.6611], ["O", 0.2665, 0.6256, 0.346], ["B", 0.2229, 0.7306, 0.6202], ["O", 0.3485, 0.3715, 0.4559], ["O", 0.6134, 0.8365, 0.4642], ["B", 0.083, 0.0691, 0.261], ["Si", 0.5609, 0.1992, 0.7079], ["Si", 0.9077, 0.0257, 0.3243], ["O", 0.7059, 0.5779, 0.6746], ["O", 0.1355, 0.1811, 0.2375], ["O", 0.4929, 0.4452, 0.7206], ["O", 0.6392, 0.35, 0.6993], ["B", 0.1389, 0.8722, 0.4278], ["O", 0.7778, 0.3069, 0.5583], ["O", 0.8072, 0.1298, 0.8898], ["O", 0.652, 0.5713, 0.5829], ["O", 0.2177, 0.8282, 0.4157], ["O", 0.0044, 0.1655, 0.3453], ["O", 0.6699, 0.1253, 0.348], ["B", 0.3666, 0.6491, 0.7864], ["O", 0.2041, 0.3189, 0.5308], ["Si", 0.0433, 0.0133, 0.7426], ["B", 0.5421, 0.865, 0.7669], ["O", 0.8344, 0.8445, 0.4458], ["O", 0.647, 0.4608, 0.4062], ["O", 0.6981, 0.7177, 0.5189], ["Si", 0.565, 0.917, 0.4326], ["Si", 0.3912, 0.4151, 0.6798], ["O", 0.2912, 0.4462, 0.8543], ["O", 0.307, 0.6798, 0.8199], ["O", 0.9085, 0.3972, 0.7413], ["Si", 0.9822, 0.2723, 0.3699], ["O", 0.5974, 0.8629, 0.5832], ["Si", 0.3065, 0.6998, 0.2953], ["O", 0.589, 0.2234, 0.5127], ["O", 0.3987, 0.0954, 0.6093], ["O", 0.1724, 0.5225, 0.8914], ["O", 0.6314, 0.0949, 0.8265], ["Si", 0.8932, 0.8196, 0.3976], ["B", 0.6209, 0.6534, 0.5541], ["O", 0.0472, 0.8424, 0.8604], ["O", 0.2637, 0.6539, 0.6375], ["O", 0.6292, 0.1415, 0.6763], ["O", 0.6165, 0.345, 0.5816], ["O", 0.4058, 0.7487, 0.5367], ["O", 0.338, 0.5277, 0.7767], ["O", 0.7724, 0.0171, 0.3183], ["Si", 0.2326, 0.5155, 0.6551], ["B", 0.2941, 0.4277, 0.8069], ["O", 0.9015, 0.314, 0.3374], ["O", 0.0997, 0.7774, 0.7915], ["B", 0.6915, 0.0267, 0.3493], ["Si", 0.6354, 0.4728, 0.7169], ["O", 0.3105, 0.8506, 0.6084], ["O", 0.8811, 0.5377, 0.8058], ["O", 0.4057, 0.6709, 0.2675], ["O", 0.3622, 0.5295, 0.6753], ["Si", 0.3221, 0.3127, 0.5088], ["O", 0.6649, 0.8964, 0.7713], ["Si", 0.3, 0.0739, 0.2578], ["O", 0.3285, 0.9753, 0.5287], ["B", 0.6193, 0.9834, 0.5907], ["Si", 0.3901, 0.9802, 0.5798], ["Si", 0.1486, 0.3954, 0.5585], ["Si", 0.5648, 0.1622, 0.4599], ["Si", 0.924, 0.4341, 0.7975], ["O", 0.4158, 0.8389, 0.4242], ["O", 0.7165, 0.3632, 0.3492], ["O", 0.7359, 0.2633, 0.2686], ["O", 0.7985, 0.7841, 0.6231], ["O", 0.7021, 0.5189, 0.7666], ["O", 0.2037, 0.422, 0.6108], ["B", 0.3519, 0.1188, 0.6492], ["B", 0.9805, 0.6099, 0.6287], ["O", 0.0746, 0.0944, 0.6943], ["Si", 0.8793, 0.2858, 0.5296], ["Si", 0.7569, 0.1377, 0.6651], ["O", 0.2533, 0.3119, 0.7873], ["O", 0.2588, 0.2898, 0.6868], ["B", 0.8251, 0.59, 0.7806], ["O", 0.7263, 0.0651, 0.6142], ["O", 0.7638, 0.6112, 0.8722], ["Si", 0.5329, 0.4113, 0.5845], ["O", 0.834, 0.1542, 0.4995], ["B", 0.1942, 0.1978, 0.8106], ["O", 0.1424, 0.0924, 0.7832], ["O", 0.5605, 0.1679, 0.7628], ["O", 0.1141, 0.3951, 0.3836], ["O", 0.9477, 0.9987, 0.5887], ["O", 0.5591, 0.021, 0.2556], ["B", 0.6905, 0.5867, 0.4067], ["O", 0.1515, 0.4427, 0.2471], ["O", 0.4173, 0.1504, 0.6905], ["B", 0.6603, 0.2892, 0.55], ["B", 0.0925, 0.7735, 0.8403], ["O", 0.8998, 0.9691, 0.7553], ["O", 0.1324, 0.7044, 0.8653], ["B", 0.0174, 0.7932, 0.7641], ["B", 0.1064, 0.5252, 0.2489], ["Si", 0.7826, 0.1654, 0.84], ["B", 0.3616, 0.4847, 0.4427], ["O", 0.1709, 0.9614, 0.4622], ["Si", 0.7993, 0.0165, 0.7575], ["Si", 0.1722, 0.6048, 0.8466], ["O", 0.7973, 0.6721, 0.3837], ["O", 0.8402, 0.3172, 0.8305], ["B", 0.6715, 0.3676, 0.3925], ["O", 0.9975, 0.321, 0.5628], ["B", 0.265, 0.2593, 0.233], ["O", 0.4162, 0.1045, 0.4503], ["O", 0.2406, 0.6923, 0.4682], ["O", 0.1038, 0.3056, 0.8978], ["B", 0.8778, 0.8966, 0.606], ["O", 0.1118, 0.4538, 0.6897], ["Si", 0.7549, 0.2663, 0.3247], ["B", 0.191, 0.1655, 0.6759], ["B", 0.0879, 0.1888, 0.883], ["O", 0.4576, 0.3954, 0.6317], ["O", 0.4583, 0.7407, 0.7595], ["B", 0.2432, 0.423, 0.2647], ["O", 0.9214, 0.3563, 0.4769], ["Si", 0.4163, 0.9743, 0.2729], ["O", 0.9861, 0.4904, 0.239], ["O", 0.8451, 0.1304, 0.794], ["O", 0.0282, 0.8307, 0.4046], ["O", 0.9591, 0.0128, 0.2738], ["O", 0.0984, 0.694, 0.6135], ["Si", 0.3037, 0.6347, 0.5026], ["O", 0.8854, 0.6272, 0.6094], ["O", 0.6331, 0.9338, 0.3822], ["O", 0.3204, 0.967, 0.23], ["O", 0.6491, 0.2743, 0.4244], ["O", 0.6254, 0.6301, 0.4342], ["B", 0.2921, 0.7882, 0.4358], ["O", 0.5987, 0.0501, 0.4569], ["O", 0.8905, 0.7096, 0.7631], ["H", 0.486, 0.6912, 0.2806], ["H", 0.6697, 0.1816, 0.257], ["H", 0.5747, 0.9717, 0.2329], ["H", 0.9322, 0.4022, 0.2322], ["H", 0.7799, 0.5439, 0.8797], ["H", 0.0329, 0.8338, 0.8939], ["H", 0.9038, 0.0997, 0.8937], ["H", 0.6949, 0.5959, 0.8928]]}, "definitions": "The barrier for holes is the channel's valence edge less the insulator's, and that for electrons is the insulator's conduction edge less the channel's. By our own rule, the glass's valence edge passes over one filled level for every 20 anions, which in oxides usually puts it 0.2 to 0.7 eV under the highest, and with nitrogen can put it further. Its conduction edge passes over up to as many empty levels that are spread over fewer than ten atoms.", "run_times": ["r²SCAN and HSE06 on the channel in our DFT code, 2 runs (3 to 12 atoms): 17 to 235 s each on 16 vCPUs (AMD EPYC, Intel Xeon).", "melt, quench and vibrations of the glass with PET-MAD, 6 runs (121 atoms): 1,122 to 1,188 s each on 4 vCPUs (Intel Xeon).", "r²SCAN relaxation of the glass in our DFT code, 6 runs (121 atoms): 136 to 361 s each on 16 vCPUs (AMD EPYC, Intel Xeon).", "levels of the glass in our DFT code, once with HSE06 and twice with dielectric-dependent PBE0, 6 runs (121 atoms): 180 to 384 s each on 16 vCPUs (AMD EPYC, Intel Xeon).", "melt and quench of the film with PET-MAD, 16 runs (177 atoms): 1,316 to 3,251 s each on 4 vCPUs (AMD EPYC, Intel Xeon).", "relaxation of the sheet on the film with PET-MAD and D3, 16 runs (213 atoms): 492 to 1,033 s each on 4 vCPUs (AMD EPYC, Intel Xeon).", "r²SCAN+rVV10 relaxation of the stack in our DFT code, 16 runs (213 atoms): 92 to 293 s each on 16 vCPUs (AMD EPYC, Intel Xeon)."]}